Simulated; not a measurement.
{"series": "Dopants on 1.39% of the In sites of InN (4.5×10²⁰ cm⁻³)", "what_changes": "the dopant", "about": "These values are gathered from the members' own records, and the series may have further members that aren't given here. A pair of members is compared in the methods that have both. The methods disagree on it if two put it in opposite orders, each by more than any stated margin, and it's otherwise too close to tell if one is within that margin. Signs are counted likewise. A percentage is null where the mean size is within the margin. Agreement between methods doesn't show that they're right.", "quantities": [{"quantity": "free electrons for each dopant, with holes negative", "methods_and_checks": ["Plane-wave PAW calculations in VASP 6.6.1 (our patched build) of ordered supercells with the undoped lattice, on r²SCAN's structures (with rVV10 in a layered host), with no spin–orbit coupling. Our own script unfolds their bands onto the host's."], "members": [{"member": "C", "note": "It lowers its site's symmetry to the point group m. In r²SCAN a band edge isn't well defined.", "r²SCAN": 1.0, "TASK": 1.0, "LAK": 1.0}, {"member": "Si", "note": "In r²SCAN a band edge isn't well defined.", "r²SCAN": 1.0, "TASK": 1.0, "LAK": 1.0}, {"member": "Ge", "note": "In r²SCAN a band edge isn't well defined.", "r²SCAN": 1.0, "TASK": 1.0, "LAK": 1.0}, {"member": "Sn", "note": "In r²SCAN a band edge isn't well defined.", "r²SCAN": 1.0, "TASK": 1.0, "LAK": 1.0}], "agreement": {"margin": 0.15, "all methods": {"on_each_member's_sign": {"agree": 4, "disagree": 0}, "on_each_pair's_order": {"agree": 0, "disagree": 0, "too_close_to_tell": 6}}, "TASK against r²SCAN": {"on_each_member's_sign": {"agree": 4, "disagree": 0}, "on_each_pair's_order": {"agree": 0, "disagree": 0, "too_close_to_tell": 6}, "mean_difference": 0.0, "mean_absolute_difference_as_percent_of_the_mean_size": 0.0, "mean_absolute_difference_in_changes_between_members_as_percent_of_their_mean_size": null}, "LAK against r²SCAN": {"on_each_member's_sign": {"agree": 4, "disagree": 0}, "on_each_pair's_order": {"agree": 0, "disagree": 0, "too_close_to_tell": 6}, "mean_difference": 0.0, "mean_absolute_difference_as_percent_of_the_mean_size": 0.0, "mean_absolute_difference_in_changes_between_members_as_percent_of_their_mean_size": null}}}, {"quantity": "the change in the gap between the host's band edges, at the undoped lattice, in eV", "methods_and_checks": ["Plane-wave PAW calculations in VASP 6.6.1 (our patched build) of ordered supercells with the undoped lattice, on r²SCAN's structures (with rVV10 in a layered host), with no spin–orbit coupling. Our own script unfolds their bands onto the host's. None of these functionals has the carriers' dynamical screening, which narrows a real doped crystal's gap, and only the hybrid has part of their exchange. The gap's narrowing by carriers missed our check: for Si in β-Ga₂O₃ and Zn in GaAs, HSE06 gave only about 12% of that inferred from measurements, and the meta-GGAs about 5%. For 11 isovalent dopants in tetrahedral hosts and In₂O₃, HSE06's change of gap, with the lattice free, always had the measured sign, and a median error of 0.02 eV, or 18% (15 to 34% in the meta-GGAs). It missed our check on the differences between one host's dopants. The array's shape matters. For 147 dopants in two shapes of cell, scaled to one concentration, r²SCAN's change of gap differed by a median of 0.012 eV (28% of it), and for one in ten by over 0.04 eV, or more than its own size. The edges are the host's own, at Γ and at Γ, and each is the mean of any states that the dopant splits, at one k-point of the cell. Its own states, a split-off one or another valley may lie further into the gap."], "members": [{"member": "C", "note": "It lowers its site's symmetry to the point group m. In r²SCAN a band edge isn't well defined.", "TASK": -0.012, "LAK": -0.051}, {"member": "Si", "note": "In r²SCAN a band edge isn't well defined.", "TASK": -0.009, "LAK": -0.005}, {"member": "Ge", "note": "In r²SCAN a band edge isn't well defined.", "TASK": -0.028, "LAK": -0.018}, {"member": "Sn", "note": "In r²SCAN a band edge isn't well defined.", "TASK": -0.033, "LAK": -0.018}], "agreement": {"margin": 0.01, "LAK against TASK": {"on_each_member's_sign": {"agree": 3, "disagree": 0, "too_close_to_tell": 1}, "on_each_pair's_order": {"agree": 2, "disagree": 2, "too_close_to_tell": 2}, "mean_difference": -0.0025, "mean_absolute_difference_as_percent_of_the_mean_size": 82.9, "mean_absolute_difference_in_changes_between_members_as_percent_of_their_mean_size": 190.9}}}, {"quantity": "the Fermi level's depth into the conduction band, in eV", "methods_and_checks": ["Plane-wave PAW calculations in VASP 6.6.1 (our patched build) of ordered supercells with the undoped lattice, on r²SCAN's structures (with rVV10 in a layered host), with no spin–orbit coupling. Our own script unfolds their bands onto the host's. The rise of the absorption edge, or of the Fermi level over the valence edge, missed our check: for 10 donors in oxides and GaN, HSE06's was always above the measured one, by a median of 0.24 eV, or 82%, and the meta-GGAs' by 0.23 to 0.29 eV. It had the right order in 39 of the 41 pairs of one lab's samples that differ by over 0.05 eV. Between two shapes of cell, for 120 donors and acceptors in r²SCAN, the dopant's effect on the Fermi level differed by a median of 0.006 eV (2% of its depth), and for one in ten by over 0.04 eV (9%). Its effect on the mass differed by under 4% of the mass for nine in ten."], "members": [{"member": "C", "note": "It lowers its site's symmetry to the point group m. In r²SCAN a band edge isn't well defined.", "TASK": 1.138, "LAK": 1.187}, {"member": "Si", "note": "In r²SCAN a band edge isn't well defined.", "TASK": 1.164, "LAK": 1.168}, {"member": "Ge", "note": "In r²SCAN a band edge isn't well defined.", "TASK": 1.177, "LAK": 1.18}, {"member": "Sn", "note": "In r²SCAN a band edge isn't well defined.", "TASK": 1.177, "LAK": 1.179}], "agreement": {"margin": 0.03, "LAK against TASK": {"on_each_member's_sign": {"agree": 4, "disagree": 0}, "on_each_pair's_order": {"agree": 0, "disagree": 0, "too_close_to_tell": 6}, "mean_difference": 0.0145, "mean_absolute_difference_as_percent_of_the_mean_size": 1.2, "mean_absolute_difference_in_changes_between_members_as_percent_of_their_mean_size": null}}}, {"quantity": "the electrons' optical mass, in free electron masses", "methods_and_checks": ["Plane-wave PAW calculations in VASP 6.6.1 (our patched build) of ordered supercells with the undoped lattice, on r²SCAN's structures (with rVV10 in a layered host), with no spin–orbit coupling. Our own script unfolds their bands onto the host's. The masses missed our check against measured plasma energies: for 10 pairs of host and dopant, HSE06's median error was 32%, and the meta-GGAs' 19 to 34%. In HSE06, Mo in In₂O₃ got no mass, and counts as a miss. P in Ge was within 1%, Sn in In₂O₃ about 10% too light, C in GaAs 45% too heavy, and Nb in SrTiO₃ 65% too light. Two labs' masses for Al in ZnO themselves differ by a factor of 1.8. Between two shapes of cell, for 120 donors and acceptors in r²SCAN, the dopant's effect on the Fermi level differed by a median of 0.006 eV (2% of its depth), and for one in ten by over 0.04 eV (9%). Its effect on the mass differed by under 4% of the mass for nine in ten."], "members": [{"member": "C", "note": "It lowers its site's symmetry to the point group m. In r²SCAN a band edge isn't well defined.", "r²SCAN": 0.344, "TASK": 0.317, "LAK": 0.336}, {"member": "Si", "note": "In r²SCAN a band edge isn't well defined.", "r²SCAN": 0.335, "TASK": 0.309, "LAK": 0.327}, {"member": "Ge", "note": "In r²SCAN a band edge isn't well defined.", "r²SCAN": 0.334, "TASK": 0.308, "LAK": 0.325}, {"member": "Sn", "note": "In r²SCAN a band edge isn't well defined.", "r²SCAN": 0.334, "TASK": 0.308, "LAK": 0.325}], "agreement": {"margin": 0.03, "all methods": {"on_each_member's_sign": {"agree": 4, "disagree": 0}, "on_each_pair's_order": {"agree": 0, "disagree": 0, "too_close_to_tell": 6}}, "TASK against r²SCAN": {"on_each_member's_sign": {"agree": 4, "disagree": 0}, "on_each_pair's_order": {"agree": 0, "disagree": 0, "too_close_to_tell": 6}, "mean_difference": -0.0263, "mean_absolute_difference_as_percent_of_the_mean_size": 7.8, "mean_absolute_difference_in_changes_between_members_as_percent_of_their_mean_size": null}, "LAK against r²SCAN": {"on_each_member's_sign": {"agree": 4, "disagree": 0}, "on_each_pair's_order": {"agree": 0, "disagree": 0, "too_close_to_tell": 6}, "mean_difference": -0.0085, "mean_absolute_difference_as_percent_of_the_mean_size": 2.5, "mean_absolute_difference_in_changes_between_members_as_percent_of_their_mean_size": null}}}, {"quantity": "the electrons' optical mass over that of the undoped host's rigid bands with as many, less one, in %", "methods_and_checks": ["Plane-wave PAW calculations in VASP 6.6.1 (our patched build) of ordered supercells with the undoped lattice, on r²SCAN's structures (with rVV10 in a layered host), with no spin–orbit coupling. Our own script unfolds their bands onto the host's. Between two shapes of cell, for 120 donors and acceptors in r²SCAN, the dopant's effect on the Fermi level differed by a median of 0.006 eV (2% of its depth), and for one in ten by over 0.04 eV (9%). Its effect on the mass differed by under 4% of the mass for nine in ten."], "members": [{"member": "C", "note": "It lowers its site's symmetry to the point group m. In r²SCAN a band edge isn't well defined.", "r²SCAN": 3.0, "TASK": 3.0, "LAK": 3.0}, {"member": "Si", "note": "In r²SCAN a band edge isn't well defined.", "r²SCAN": 1.0, "TASK": 1.0, "LAK": 1.0}, {"member": "Ge", "note": "In r²SCAN a band edge isn't well defined.", "r²SCAN": 0.0, "TASK": 0.0, "LAK": 0.0}, {"member": "Sn", "note": "In r²SCAN a band edge isn't well defined.", "r²SCAN": 0.0, "TASK": 0.0, "LAK": 0.0}], "agreement": {"margin": 8.0, "all methods": {"on_each_member's_sign": {"agree": 0, "disagree": 0, "too_close_to_tell": 4}, "on_each_pair's_order": {"agree": 0, "disagree": 0, "too_close_to_tell": 6}}, "TASK against r²SCAN": {"on_each_member's_sign": {"agree": 0, "disagree": 0, "too_close_to_tell": 4}, "on_each_pair's_order": {"agree": 0, "disagree": 0, "too_close_to_tell": 6}, "mean_difference": 0.0, "mean_absolute_difference_as_percent_of_the_mean_size": null, "mean_absolute_difference_in_changes_between_members_as_percent_of_their_mean_size": null}, "LAK against r²SCAN": {"on_each_member's_sign": {"agree": 0, "disagree": 0, "too_close_to_tell": 4}, "on_each_pair's_order": {"agree": 0, "disagree": 0, "too_close_to_tell": 6}, "mean_difference": 0.0, "mean_absolute_difference_as_percent_of_the_mean_size": null, "mean_absolute_difference_in_changes_between_members_as_percent_of_their_mean_size": null}}}, {"quantity": "the rise of the vertical absorption edge with electrons, at the undoped lattice, in eV", "methods_and_checks": ["Plane-wave PAW calculations in VASP 6.6.1 (our patched build) of ordered supercells with the undoped lattice, on r²SCAN's structures (with rVV10 in a layered host), with no spin–orbit coupling. Our own script unfolds their bands onto the host's. None of these functionals has the carriers' dynamical screening, which narrows a real doped crystal's gap, and only the hybrid has part of their exchange. The rise of the absorption edge, or of the Fermi level over the valence edge, missed our check: for 10 donors in oxides and GaN, HSE06's was always above the measured one, by a median of 0.24 eV, or 82%, and the meta-GGAs' by 0.23 to 0.29 eV. It had the right order in 39 of the 41 pairs of one lab's samples that differ by over 0.05 eV."], "members": [{"member": "C", "note": "It lowers its site's symmetry to the point group m. In r²SCAN a band edge isn't well defined.", "r²SCAN": 1.326, "TASK": 1.229, "LAK": 1.233}, {"member": "Si", "note": "In r²SCAN a band edge isn't well defined.", "r²SCAN": 1.343, "TASK": 1.258, "LAK": 1.261}, {"member": "Ge", "note": "In r²SCAN a band edge isn't well defined.", "r²SCAN": 1.34, "TASK": 1.252, "LAK": 1.258}, {"member": "Sn", "note": "In r²SCAN a band edge isn't well defined.", "r²SCAN": 1.337, "TASK": 1.247, "LAK": 1.258}], "agreement": {"margin": 0.03, "all methods": {"on_each_member's_sign": {"agree": 4, "disagree": 0}, "on_each_pair's_order": {"agree": 0, "disagree": 0, "too_close_to_tell": 6}}, "TASK against r²SCAN": {"on_each_member's_sign": {"agree": 4, "disagree": 0}, "on_each_pair's_order": {"agree": 0, "disagree": 0, "too_close_to_tell": 6}, "mean_difference": -0.09, "mean_absolute_difference_as_percent_of_the_mean_size": 6.7, "mean_absolute_difference_in_changes_between_members_as_percent_of_their_mean_size": null}, "LAK against r²SCAN": {"on_each_member's_sign": {"agree": 4, "disagree": 0}, "on_each_pair's_order": {"agree": 0, "disagree": 0, "too_close_to_tell": 6}, "mean_difference": -0.084, "mean_absolute_difference_as_percent_of_the_mean_size": 6.3, "mean_absolute_difference_in_changes_between_members_as_percent_of_their_mean_size": null}}}, {"quantity": "the lattice's mean linear strain over the dopants' density, in Å³", "methods_and_checks": ["r²SCAN in VASP 6.6.1 (our patched build): the stress of an ordered supercell, relaxed at the undoped lattice, over the host's stiffness. Against measured lattices, for 17 dopants in Si, Ge, diamond, GaAs, GaSb and two oxides, the median error in the strain over the dopants' density was 0.25 Å³, or 9%, with every sign right, which passed our check. In those oxides, Nb's in SrTiO₃ was 1% too large, and Sn's in In₂O₃ 37% too small. It has no layered host."], "members": [{"member": "C", "note": "It lowers its site's symmetry to the point group m. In r²SCAN a band edge isn't well defined.", "r²SCAN": -3.97}, {"member": "Si", "note": "In r²SCAN a band edge isn't well defined.", "r²SCAN": -4.51}, {"member": "Ge", "note": "In r²SCAN a band edge isn't well defined.", "r²SCAN": -2.52}, {"member": "Sn", "note": "In r²SCAN a band edge isn't well defined.", "r²SCAN": 0.67}]}, {"quantity": "the scattering potential for electrons, in eV Å³", "methods_and_checks": ["Plane-wave PAW calculations in VASP 6.6.1 (our patched build) of ordered supercells with the undoped lattice, on r²SCAN's structures (with rVV10 in a layered host), with no spin–orbit coupling. Our own script unfolds their bands onto the host's. The array folds host states near the conduction edge onto each other, and the dopant's self-consistent potential mixes them. The scattering potential is the root-mean-square matrix element between those that first become nearly level, about 0.90 eV from the edge and 0.37 Å⁻¹ apart, times the cell's volume. Where a second band is nearly level at the same wavevector, the mean includes the element with it too, which may be zero by symmetry. In the Born approximation the rate of scattering between them goes as its square. It isn't a mobility, and says nothing of scattering between other states. It's left out where the dopant mixes them strongly with further levels. It hasn't been checked against measurements."], "members": [{"member": "C", "note": "It lowers its site's symmetry to the point group m. In r²SCAN a band edge isn't well defined.", "TASK": 5.0, "LAK": 5.0}, {"member": "Si", "note": "In r²SCAN a band edge isn't well defined.", "TASK": 17.0, "LAK": 18.0}, {"member": "Ge", "note": "In r²SCAN a band edge isn't well defined.", "TASK": 40.0, "LAK": 33.0}, {"member": "Sn", "note": "In r²SCAN a band edge isn't well defined.", "TASK": 60.0, "LAK": 43.0}], "agreement": {"margin": 10.0, "LAK against TASK": {"on_each_member's_sign": {"agree": 3, "disagree": 0, "too_close_to_tell": 1}, "on_each_pair's_order": {"agree": 5, "disagree": 0, "too_close_to_tell": 1}, "mean_difference": -5.75, "mean_absolute_difference_as_percent_of_the_mean_size": 20.5, "mean_absolute_difference_in_changes_between_members_as_percent_of_their_mean_size": 32.4}}}]}